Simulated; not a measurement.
{"formula": "Ba2CrSnO6", "space_group": "I4/mmm", "property": "dielectric response", "method": {"name": "r²SCAN+U (U = 1 eV on Cr) finite displacements for the vibrations and the Born charges, by forces and Berry phases, and PBEsol+U (U = 2.8 eV on Cr) perturbation theory for the electronic permittivity, at 0 K, in its magnetic order and averaged over that order's domains", "program": "dft", "known_error": "In our tests on magnetic insulators, nearly all with a U, PBEsol's electronic permittivity on its own structures was typically 17% above the measured one (17 crystals, whose mean errors ran from 5 to 40%), and in CrN, where it stood in as it does here, both permittivities were about 35% above those of one measured film."}, "notes": ["The indices and the reflectance, at normal incidence, hold well below the gap and above the vibrations, and the polarisability is by Clausius and Mossotti's relation. A single permittivity is a mean over directions, and the single index and the reflectance follow from the mean electronic permittivity. The principal indices are listed lowest first, and the birefringence is their spread.", "Tensors have x along a and y in the plane of a and b, and a Born tensor is that of the atom at its site's listed position, with a row for each direction of the field. An element's sites are numbered in the structure's order.", "The listed frequencies are harmonic, at Γ and transverse, with each degenerate set given once. Stability away from Γ wasn't calculated.", "The values leave out spin–orbit coupling.", "The remaining notes are on the crystal's structure and ground state.", "r²SCAN+U can choose the wrong magnetic order, or give one to a crystal that really has none.", "With a U, an order of the d orbitals can distort a crystal far more than it really does."], "caution": "Some of these results are doubtful; see the notes after them.", "structure": {"cell": {"a": 5.667, "c": 8.144}, "sites": [["Ba", "4d", 0, 0.5, 0.25], ["Cr", "2a", 0, 0, 0], ["Sn", "2b", 0, 0, 0.5], ["O", "4e", 0, 0, 0.2486], ["O", "8h", 0.2392, 0.2392, 0]], "relaxed_in": "r²SCAN+U (U = 1 eV on Cr)", "starting_structure": "a calculated one from the Alexandria database"}, "values": {"static_permittivity": 28.9, "electronic_permittivity": 6.55, "ionic_permittivity": 22.3, "refractive_index": 2.56, "principal_refractive_indices": [2.419, 2.627, 2.627], "birefringence": 0.208, "reflectance_below_the_gap": 0.192, "electronic_polarisability_Å3_per_formula_unit": 20.3, "static_permittivity_tensor": [[34.2, 0, 0], [0, 34.2, 0], [0, 0, 18.3]], "electronic_permittivity_tensor": [[6.9, 0, 0], [0, 6.9, 0], [0, 0, 5.85]], "born_charges_e": [{"site": "Ba", "mean": 2.77, "tensor": [[2.81, 0, 0], [0, 2.81, 0], [0, 0, 2.7]]}, {"site": "Cr", "mean": 5.49, "tensor": [[6.07, 0, 0], [0, 6.07, 0], [0, 0, 4.35]]}, {"site": "Sn", "mean": 5.71, "tensor": [[6.03, 0, 0], [0, 6.03, 0], [0, 0, 5.07]]}, {"site": "O1", "mean": -2.56, "tensor": [[-1.9, 0, 0], [0, -1.9, 0], [0, 0, -3.88]]}, {"site": "O2", "mean": -2.9, "tensor": [[-3.48, -1.32, 0], [-1.32, -3.48, 0], [0, 0, -1.76]]}], "infrared_active_frequencies_cm-1": [154, 158, 227, 271, 278, 337, 345, 520, 538], "permittivity_that_each_adds": [0.82, 0.89, 14.8, 0.18, 1.71, 1.07, 1.09, 1.24, 0.5], "other_optical_frequencies_cm-1": [130, 132, 151, 159, 273, 362, 397, 413, 483, 738], "highest_polar_longitudinal_frequency_cm-1": 657}, "ground_state": {"method": "r²SCAN+U", "program": "dft", "energy_above_hull_meV_per_atom": 78, "magnetic_order": "antiferromagnetic"}, "notes_on_the_results": {"notes": ["Perturbation theory here doesn't take r²SCAN with spin, so the electronic permittivity is PBEsol+U's, on the same structure. HSE06 gave no electronic permittivity. The hybrid's run starts from a semilocal one with whole bands filled, and that did not reach self-consistency, as can happen where it has no gap. So PBEsol stood in for HSE06, with a U of 2.8 eV on Cr. In our tests PBEsol+U's value was 8 to 34% above HSE06's in seven magnets, and 81% in one with a narrow gap, so it doesn't compare well with another crystal's in HSE06.", "Of the 22.3 that the ions add to the mean permittivity, 14.8 comes from the vibration at 227 cm⁻¹ (kinetic energy 72% O and 26% Sn). The lowest vibration that adds 0.1 or more is at 154 cm⁻¹ (48% Ba, 31% Sn and 11% O), and adds 0.82. The polar vibrations' mean frequency, weighted by what each adds and taken over inverse squares, is 234 cm⁻¹.", "The lowest optical vibration's kinetic energy is 100% Ba, and the highest one's 100% O.", "With so narrow a gap the electronic permittivity can be far off.", "The structure's symmetry forbids piezoelectricity.", "A comparison in PBEsol, with a U of 2.8 eV on Cr, on the crystal relaxed again, gave no result. One of its runs stopped before its end. That relaxation, and any run in PBEsol with phonons or Berry phases, count in this record's times, but not in its values.", "The remaining notes are on the crystal's structure and ground state.", "The crystal's structure is within 0.1 Å of space group Fm-3m.", "The crystal's relaxation began in space group Fm-3m with 10 atoms in the primitive cell, and didn't keep that symmetry.", "In our tests on oxides of tetravalent or pentavalent Cr, so narrow a gap in r²SCAN with a U was typically a quarter of HSE06's. So it may be several times too narrow, though the only one that we could set against measurement was too wide."]}, "run_times": {"this_property": ["r²SCAN+U finite-difference Γ-point phonons with their ground state (40 atoms, 84 k-points, spin-polarised): 2.3 h on 16 vCPUs (Intel Xeon).", "r²SCAN+U single point with Berry-phase polarisation, 61 runs (40 atoms, 112 k-points, spin-polarised): 2.1 to 8.3 min each on 16 vCPUs (Intel Xeon), summing to 5.1 h.", "HSE06 single point (40 atoms, 16 k-points, spin-polarised): 2.0 h on 16 vCPUs (Intel Xeon).", "HSE06 DFPT permittivity and Born charges with their ground state, with its SCF unconverged, 2 runs (40 atoms, 16 k-points, spin-polarised): 8.0 to 15 min each on 32 vCPUs (Intel Xeon).", "PBEsol+U single point, 7 runs (40 atoms, spin-polarised): from 18 s to 58 s (both of those: 16 k-points) on 16 vCPUs, summing to 3.8 min.", "PBEsol+U search for the lowest filling of the orbitals (40 atoms, 6 k-points, spin-polarised, light settings): 9.3 min on 4 vCPUs (Intel Xeon).", "PBEsol+U single point with band energies, 4 runs (40 atoms, 84 k-points, spin-polarised): from 58 s to 78 s (both of those: bands at 63 k-points) on 16 vCPUs, summing to 4.6 min.", "PBEsol+U DFPT permittivity and Born charges with their ground state (40 atoms, 84 k-points, 128-point k-mesh for the field's response in a reduced basis, spin-polarised): 10 min on 32 vCPUs (AMD EPYC).", "PBEsol+U relaxation, 2 runs (40 atoms, spin-polarised): 66 s (84 k-points, 2 steps) and 2.8 min (45 k-points, 10 steps) on 16 vCPUs (Intel Xeon).", "PBEsol+U DFPT Γ-point phonons, permittivity and Born charges with their ground state, unfinished (40 atoms, 84 k-points, spin-polarised): 5.0 h on 32 vCPUs (Intel Xeon).", "Together these used 332 vCPU-hours."]}}